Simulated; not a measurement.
{"formula": "Cs2B12Br12", "space_group": "R-3", "property": "electric field gradients and quadrupole couplings", "method": {"name": "r²SCAN+rVV10", "program": "dft", "known_error": "In our tests on 74 crystals, 83 quadrupole couplings of various elements lay typically 10% from the measured ones, and within 25% four times in five, though small ones can be far off."}, "notes": ["The gradients are for atoms at rest. Vzz is the tensor's principal value of largest size. A coupling is the size of eQVzz/h, for the isotope's tabulated quadrupole moment Q (Stone, IAEA, INDC(NDS)-0833, 2021). A site's number counts its element's sites in the structure's order.", "The remaining notes are on the crystal's structure and ground state.", "The gap in r²SCAN+rVV10 is typically 20 to 30% too narrow, by our tests."], "caution": "The crystal's structure or ground state is in some doubt; see the notes after the results.", "values": {"sites": {"Cs": {"Vzz_1e21_V_per_m2": 6.1, "asymmetry": 0.0, "isotope": "133Cs", "quadrupole_coupling_size_MHz": 0.506, "highest_NQR_line_MHz": 0.108}, "B1": {"Vzz_1e21_V_per_m2": 0.73, "asymmetry": 0.1, "isotope": "11B", "quadrupole_coupling_size_MHz": 0.716, "highest_NQR_line_MHz": 0.359}, "B2": {"Vzz_1e21_V_per_m2": 0.8, "asymmetry": 0.04, "isotope": "11B", "quadrupole_coupling_size_MHz": 0.787, "highest_NQR_line_MHz": 0.393}, "Br1": {"Vzz_1e21_V_per_m2": 51.8, "asymmetry": 0.13, "Vzz_axis": "towards a neighbouring B", "isotope": "79Br", "quadrupole_coupling_size_MHz": 387, "highest_NQR_line_MHz": 194}, "Br2": {"Vzz_1e21_V_per_m2": 53.7, "asymmetry": 0.08, "Vzz_axis": "towards a neighbouring B", "isotope": "79Br", "quadrupole_coupling_size_MHz": 401, "highest_NQR_line_MHz": 201}}}, "structure": {"cell": {"a": 9.692, "c": 22.822}, "sites": [["Cs", "6c", 0, 0, 0.088], ["B", "18f", 0.0283, 0.1178, 0.5591], ["B", "18f", 0.0456, 0.1895, 0.4858], ["Br", "18f", 0.0245, 0.7635, 0.2018], ["Br", "18f", 0.0556, 0.2505, 0.6275]], "relaxed_in": "r²SCAN+rVV10", "starting_structure": "a calculated one from the Materials Cloud three-dimensional crystals database, as copied in the data set Massive Atomic Diversity"}, "ground_state": {"method": "r²SCAN+rVV10", "program": "dft", "energy_above_hull_meV_per_atom": 13, "magnetic_order": "none"}, "notes_on_the_results": {"notes": ["By Löwdin's projections, Br1's p orbital along the axis of Vzz holds 1.36 electrons, and the two across it 1.89 each on average; Br2's p orbital along the axis of Vzz holds 1.36 electrons, and the two across it 1.90 each on average. These counts move charge from anions to cations, so they compare only between sites with like neighbours, and to about 0.03 electron. In our tests such counts followed large changes of a gradient, but not always those of about 10%.", "The remaining notes are on the crystal's structure and ground state.", "The crystal lies 13 meV per atom above another structure of this formula, one from the Materials Project in space group R-3 too but with its atoms arranged differently."]}, "run_times": {"this_property": ["r²SCAN+rVV10 single point with electric field gradients (26 atoms, 4×4×4 k-mesh): 6 s on 16 vCPUs (AMD EPYC).", "r²SCAN+rVV10 single point (26 atoms, 4×4×4 k-mesh): 15 s on 16 vCPUs (AMD EPYC).", "Together these used 5.6 vCPU-minutes."]}}